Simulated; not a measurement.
{"formula": "Au3SbTe", "space_group": "R3m", "property": "electric field gradients and quadrupole couplings", "method": {"name": "r²SCAN+rVV10", "program": "dft", "known_error": "These runs use's own PAW data, which differ from the ground state's."}, "notes": ["The gradients are for atoms at rest. Vzz is the tensor's principal value of largest size. A coupling is the size of eQVzz/h, for the isotope's tabulated quadrupole moment Q (Stone, IAEA, INDC(NDS)-0833, 2021).", "Spin–orbit coupling is left out, which can move the gradients at and beside Au, Sb and Te. In our tests it moved some heavy elements' by next to nothing, and Bi's in Bi₂Se₃ by over half."], "caution": "Some of these results are doubtful; see the notes after them.", "structure": {"cell": {"a": 8.464, "c": 6.621}, "sites": [["Au", "9b", 0.1657, 0.8343, 0], ["Sb", "3a", 0, 0, 0.4386], ["Te", "3a", 0, 0, 0.8608]], "relaxed_in": "r²SCAN+rVV10", "starting_structure": "a calculated one from the Alexandria database"}, "values": {"sites": {"Au": {"Vzz_1e21_V_per_m2": -41.3, "asymmetry": 0.0, "Vzz_axis": "along its bonds to Sb and Te", "isotope": "197Au", "quadrupole_coupling_size_MHz": 547, "highest_NQR_line_MHz": 273}, "Sb": {"Vzz_1e21_V_per_m2": 45.5, "asymmetry": 0.0, "isotope": "121Sb", "quadrupole_coupling_size_MHz": 598, "highest_NQR_line_MHz": 179}, "Te": {"Vzz_1e21_V_per_m2": 24.1, "asymmetry": 0.0}}}, "ground_state": {"method": "r²SCAN+rVV10", "program": "dft", "energy_above_hull_meV_per_atom": 131, "magnetic_order": "none"}, "notes_on_the_results": {"notes": ["Among the atoms of Au, Vzz lies along 3 different directions.", "By Löwdin's projections in the DFT code, Au's d orbitals hold 9.76 electrons, and dxy + dx²−y² − (dxz + dyz)/2 − dz² is +0.16, with z along the axis of Vzz. These counts move charge from anions to cations, so they compare only between sites with like neighbours, and to about 0.03 electron. A positive imbalance makes Vzz more positive, but uneven p orbitals, which aren't counted, often outweigh it.", "The gradient at Au is less sure than the known error says. Those of linear gold(I) were 11 to 38% too small, and those of square-planar gold(III) up to 1.9 mm/s off, most of all where the measured one is near zero.", "At Sb and Te, a coarser mesh of k-points may change the gradient by up to a quarter, or by 0.04 × 10²¹ V/m² where it is small."]}, "run_times": {"this_property": ["r²SCAN+rVV10 single point with electric field gradients (5 atoms, 15×15×15 k-mesh): 3.6 min on 4 vCPUs (Intel Xeon).", "r²SCAN+rVV10 single point with electric field gradients on a coarser k-mesh as a check (5 atoms, 1,408 k-points): 64 s on 4 vCPUs (Intel Xeon).", "r²SCAN+rVV10 single point (5 atoms, 9×9×9 k-mesh): 31 s on 4 vCPUs (AMD EPYC).", "Together these used 21 vCPU-minutes."]}}